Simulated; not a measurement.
{"title": "On MgCl₂(10-14), one Mg atom takes 2 CH₃COO in exchange for the surface's halide", "sort": "ligand exchange", "process": "A model of a step in thermal atomic layer etching. Materials and reagents are varied systematically, so this pair needn't be a known or workable etch.", "surface": "MgCl₂(10-14). The reacting atom is one of the top Mg atoms, chosen for its low coordination. It starts with 5 Cl as neighbours, of which no Cl is terminal.", "notation": "Each energy is that of its equation's right side less the left, so it's negative where energy is released. What isn't in square brackets is a gas.", "series": [{"series": "On chlorides, heavier halides and chlorinated surfaces, a metal atom takes 2 CH₃COO in exchange for the surface's halide", "what_changes": "the surface", "here": "MgCl₂(10-14)"}, {"series": "On the (10-14) face of a dichloride of the CdCl₂ type, a metal atom takes 2 CH₃COO in exchange for the surface's halide", "what_changes": "the compound", "here": "MgCl₂"}, {"series": "On MgCl₂(10-14), one Mg atom takes 2 of an anionic ligand in exchange for the surface's halide", "what_changes": "the ligand", "here": "CH₃COO"}, {"series": "On MgCl₂(10-14), one Mg atom takes one CH₃COO after another", "what_changes": "their number", "here": 2}, {"series": "On chlorides, heavier halides and chlorinated surfaces, a metal atom takes as many CH₃COO as its valence", "what_changes": "the surface", "here": "MgCl₂(10-14)"}], "method": {"slab": "The slab was cut from the crystal, at r²SCAN+rVV10's lattice, as a stoichiometric and nonpolar one whose ending the learned potential PET-MAD chose. Both its sides were relaxed in r²SCAN+rVV10 before its lowest atoms were held. For this record DFT relaxed all but the 18 held atoms of the slab's 72 (Mg₂₄Cl₄₈), in a periodic cell of 13.03 by 13.03 Å at 113° (1.56 nm²) that is 27.5 Å high.", "dft": "Plane-wave PAW DFT in our DFT code, with a cutoff of 570 eV (around which the plane waves fade out), the Γ point alone, Gaussian smearing of 0.02 eV and a dipole correction. Each gas is one molecule in a box, at the same cutoff. Structures were converged on r²SCAN+rVV10's own forces, to 0.03 eV/Å unless a doubt says otherwise, by our optimiser, in which a learned potential only chooses the next point. Each energy is then a single point with a search for lower electronic states, magnetic ones included. The values in HSE06-D3(BJ), rev-vdW-DF2, RPBE and ωB97M-V are such single points on r²SCAN+rVV10's structures, and not those methods' own minima or saddles. RPBE has no dispersion term, so can put a state that dispersion binds, as it does a large adsorbed molecule, far too high.", "search": "Each changed surface was searched with the potential PET-MAD-S 1.6, learned from r²SCAN without spin, with D3(BJ) added, in 144 to 480 relaxations from random starts, short hot dynamics, ligands placed anew and hops of anions. Only forms in which every ligand is whole and bonded to the reacting atom, and no other metal atom has moved by over 1.6 Å, were counted. Those counts include a deeper search, from new starts and with more moves of anions, for the surface with 2 CH₃COO on its Mg atom and 2 Cl fewer and the surface without its Mg atom and 2 Cl. The vacancy was also searched without the limit on moves, which gained 0.1 eV at most. Molecules' shapes and spins were searched with the learned potential OrbMol-v2. DFT relaxed the lowest one or few of each, and its own lowest is given. A lower form may exist.", "crystal": "The bulk crystal is MgCl₂ in the space group R-3m, relaxed in r²SCAN+rVV10, with a 7×7×7 mesh of k-points."}, "known_errors": ["This sort missed our check against the temperatures at which chlorosilanes and TiCl₄ begin to etch fluoride powders, which tests only an order. Over 17 cases, the energy of an atom's whole removal from one flat face in r²SCAN+rVV10 put 28 of 38 like pairs (74%) in the measured order, where the mark was 75% and chance gives 50%. Those cases rest on seven slabs, and no other ligand or sort of surface was tested.", "A search with twice the effort and another seed led DFT to a form of one of the changed surfaces over 0.1 eV lower in 11 of 46 repeated cases (by up to 1.33 eV). Those repeats were made without any deeper search. On halides, slabs with 1.5 to 2.1 times the atoms changed 12 cases' energies by 0.076 eV on average (2.1% of their mean size), and by at most 0.22. VASP, on the same structures and where it found the same total moments, changed 26 cases' energies by 0.035 eV on average (1.3% of their mean size), and by at most 0.18. A finer k-mesh changed 24 cases' energies by 0.007 eV on average (0.2% of their mean size), and by at most 0.08.", "With two or more ligands on the atom, one search alone can miss a far lower form. ", "Molecules and crystals passed our check of the changes between like cases, against measured or tabulated enthalpies, which include the vibrations that these energies lack. r²SCAN+rVV10's mean errors, with their shares of the enthalpies' mean size, were 0.17 eV (5%) for 19 sublimations of halides, 0.10 eV (9%) for 13 gaseous dimers and adducts, 0.31 eV (33%) for 9 gas reactions that each exchange two to four F for Cl (half of it from InF₃ alone) and 0.33 eV (35%) for 4 reactions that form gaseous acetylacetonates. In the first two groups its values mostly lie above the enthalpies. On r²SCAN+rVV10's structures the four shares were 4, 8, 50 and 52% in HSE06-D3(BJ); 11, 10, 39 and 46% in rev-vdW-DF2; 43, 42, 41 and 53% in RPBE; 4, 5, 35 and 24% in ωB97M-V.", "Energies are electronic ones, extrapolated to no smearing, with no zero-point, thermal or entropy terms and no spin–orbit coupling. They hold for this slab and coverage, and the slab's size wasn't varied for this case.", "These are differences between minima. No barrier was calculated, nor any decomposition of the ligands, and each gas is the one written molecule, though some would condense or form larger ones."], "values": [{"quantity": "energy to take up the last ligand from its acid", "definition": "[the surface with 1 CH₃COO on its Mg atom and 1 Cl fewer] + CH₃COOH → [the surface with 2 CH₃COO on its Mg atom and 2 Cl fewer] + HCl", "eV": {"r²SCAN+rVV10": -0.18, "HSE06-D3(BJ)": -0.03, "rev-vdW-DF2": -0.13, "RPBE": 0.35, "ωB97M-V": -0.21}, "agreement": "The 4 methods with dispersion agree on the sign, and span 0.18 eV, or 100% of r²SCAN+rVV10's value. RPBE, without dispersion, has the opposite sign to r²SCAN+rVV10."}, {"quantity": "energy for the atom to leave with its ligands", "definition": "[the surface with 2 CH₃COO on its Mg atom and 2 Cl fewer] → [the surface without its Mg atom and 2 Cl] + Mg(CH₃COO)₂", "eV": {"r²SCAN+rVV10": 3.3, "HSE06-D3(BJ)": 3.25, "rev-vdW-DF2": 2.9, "RPBE": 1.06, "ωB97M-V": 3.41}, "agreement": "The 4 methods with dispersion agree on the sign, and span 0.51 eV, or 15% of r²SCAN+rVV10's value. RPBE, without dispersion, has the same sign as r²SCAN+rVV10."}, {"quantity": "energy for the atom to leave as its plain halide", "definition": "[the starting surface] → [the surface without its Mg atom and 2 Cl] + MgCl₂", "eV": {"r²SCAN+rVV10": 3.39, "HSE06-D3(BJ)": 3.48, "rev-vdW-DF2": 3.07, "RPBE": 1.98, "ωB97M-V": 3.39}, "agreement": "The 4 methods with dispersion agree on the sign, and span 0.41 eV, or 12% of r²SCAN+rVV10's value. RPBE, without dispersion, has the same sign as r²SCAN+rVV10."}, {"quantity": "energy of the whole removal from this site", "definition": "[the starting surface] + 2 CH₃COOH → [the surface without its Mg atom and 2 Cl] + Mg(CH₃COO)₂ + 2 HCl", "eV": {"r²SCAN+rVV10": 2.87, "HSE06-D3(BJ)": 3.06, "rev-vdW-DF2": 2.58, "RPBE": 1.68, "ωB97M-V": 2.92}, "agreement": "The 4 methods with dispersion agree on the sign, and span 0.48 eV, or 17% of r²SCAN+rVV10's value. RPBE, without dispersion, has the same sign as r²SCAN+rVV10."}, {"quantity": "energy of the whole removal from the bulk crystal", "definition": "[one Mg atom's share of the bulk crystal] + 2 CH₃COOH → Mg(CH₃COO)₂ + 2 HCl", "eV": {"r²SCAN+rVV10": 2.19, "HSE06-D3(BJ)": 2.36, "rev-vdW-DF2": 1.93, "RPBE": 1.23, "ωB97M-V": 2.23}, "agreement": "The 4 methods with dispersion agree on the sign, and span 0.43 eV, or 20% of r²SCAN+rVV10's value. RPBE, without dispersion, has the same sign as r²SCAN+rVV10."}], "states": {"about": "All of these are r²SCAN+rVV10's, unless a key names another method. An atom's number is its place in the cell, and a bonded neighbour is any atom within about 1.3 times the sum of the covalent radii. A slab's gap and edges are those of the whole thin slab at its k-points, surface states and underside included, so they aren't the material's own. Where a molecule has no bound empty level, its LUMO is a state of its box. The dipole is the whole cell's, and is positive where its positive end is on top. Numbers differ from state to state. Positions are those of the reacting atom, its ligands and their bonded neighbours, or of the atoms around a vacancy, with the vacuum along +z.", "each": [{"state": "the starting surface", "formula": "Mg₂₄Cl₄₈", "bonded_neighbours_Å": {"Mg24": "Cl66 2.39, Cl61 2.39, Cl48 2.44, Cl58 2.56, Cl59 2.56"}, "bonds_that_tie_it_to_the_surface_Å": {"Mg24": [2.39, 2.39, 2.44, 2.56, 2.56]}, "bader_charges_e": {"Mg24": 1.74}, "gap_eV": {"r²SCAN+rVV10": 6.11, "HSE06-D3(BJ)": 6.69}, "band_edges_from_the_vacuum_eV": {"r²SCAN+rVV10": {"highest_filled": -7.84, "lowest_empty": -1.73}, "HSE06-D3(BJ)": {"highest_filled": -8.43, "lowest_empty": -1.74}}, "dipole_e_Å": 0.01, "positions_Å": "Mg24 9.83 1.74 13.87; Cl48 9.98 1.96 11.45; Cl58 9.31 4.24 13.98; Cl59 12.34 2.24 13.98; Cl61 10.53 -0.49 14.39; Cl66 7.51 1.51 14.39"}, {"state": "the surface with 1 CH₃COO on its Mg atom and 1 Cl fewer", "formula": "Mg₂₄C₂H₃O₂Cl₄₇", "other_starts_relaxed_by_dft_lie_higher_by_eV": [0.0, 0.0, 0.0], "bonded_neighbours_Å": {"Mg24": "O72 2.12, Cl60 2.38, Cl65 2.39, Cl48 2.39, Cl58 2.58"}, "bonds_that_tie_it_to_the_surface_Å": {"Mg24": [2.38, 2.39, 2.39, 2.58]}, "ligands'_bonds_to_metal_atoms_Å": ["CH₃COO: O72–Mg20 2.06, O72–Mg24 2.12, O75–Mg15 1.99"], "rise_from_its_starting_place_Å": -0.17, "bader_charges_e": {"Mg24": 1.74, "O72": -1.42, "O75": -1.32, "sum over the ligands": -0.91}, "gap_eV": {"r²SCAN+rVV10": 5.72, "HSE06-D3(BJ)": 6.7}, "dipole_e_Å": 0.18}, {"state": "the surface with 2 CH₃COO on its Mg atom and 2 Cl fewer", "formula": "Mg₂₄C₄H₆O₄Cl₄₆", "other_starts_relaxed_by_dft_lie_higher_by_eV": [0.04, 0.04, 0.04], "bonded_neighbours_Å": {"Mg24": "O81 2.02, O71 2.12, Cl59 2.39, Cl64 2.46, Cl48 2.47"}, "bonds_that_tie_it_to_the_surface_Å": {"Mg24": [2.39, 2.46, 2.47]}, "ligands'_bonds_to_metal_atoms_Å": ["CH₃COO: O71–Mg15 2.00, O71–Mg24 2.12, O74–Mg20 1.98", "CH₃COO: O78–Mg17 2.07, O78–Mg23 2.12, O81–Mg24 2.02"], "rise_from_its_starting_place_Å": 0.3, "bader_charges_e": {"Mg24": 1.75, "O71": -1.43, "O74": -1.34, "O78": -1.42, "O81": -1.33, "sum over the ligands": -1.81}, "gap_eV": {"r²SCAN+rVV10": 5.41, "HSE06-D3(BJ)": 6.51}, "band_edges_from_the_vacuum_eV": {"r²SCAN+rVV10": {"highest_filled": -7.2, "lowest_empty": -1.79}, "HSE06-D3(BJ)": {"highest_filled": -7.87, "lowest_empty": -1.36}}, "dipole_e_Å": 0.48, "positions_Å": "Mg15 12.59 -0.62 13.89; Mg17 9.40 4.41 11.64; Mg20 12.58 2.59 11.63; Mg23 6.85 3.77 13.76; Mg24 10.07 1.45 14.17; Cl48 10.13 2.02 11.77; Cl59 10.24 -0.93 14.13; Cl64 7.66 1.67 14.57; O71 12.12 1.17 14.66; C72 12.90 2.21 14.59; C73 13.65 2.59 15.82; O74 12.99 2.87 13.55; H75 13.14 3.45 16.27; H76 14.66 2.91 15.56; H77 13.67 1.77 16.54; O78 8.87 4.41 13.64; C79 9.57 4.28 14.72; C80 9.36 5.28 15.81; O81 10.34 3.31 14.90; H82 8.57 4.88 16.47; H83 9.03 6.23 15.42; H84 10.26 5.38 16.41"}, {"state": "CH₃COOH", "formula": "C₂H₄O₂", "bonded_neighbours_Å": {"H1": "O2 0.97"}, "bader_charges_e": {"H1": 0.59, "O5": -1.23}}, {"state": "HCl", "formula": "HCl", "bonded_neighbours_Å": {"H1": "Cl2 1.28"}, "bader_charges_e": {"H1": 0.29, "Cl2": -0.29}}, {"state": "the surface without its Mg atom and 2 Cl", "formula": "Mg₂₃Cl₄₆", "bonded_neighbours_Å": {"Cl46": "Mg20 2.39, Mg17 2.39", "Cl63": "Mg23 2.30, Mg17 2.50", "Cl57": "Mg15 2.29, Mg20 2.50", "Mg17": "Cl46 2.39, Cl63 2.50, Cl49 2.51, Cl56 2.58, Cl44 2.59, Cl32 2.61", "Mg23": "Cl63 2.30, Cl62 2.34, Cl56 2.39, Cl54 2.40", "Mg15": "Cl57 2.29, Cl59 2.34, Cl47 2.39, Cl58 2.40", "Cl56": "Mg23 2.39, Mg14 2.50, Mg17 2.58", "Mg14": "Cl44 2.46, Cl31 2.47, Cl40 2.47, Cl56 2.50, Cl41 2.53, Cl54 2.54"}, "gap_eV": {"r²SCAN+rVV10": 5.61, "HSE06-D3(BJ)": 6.21}, "dipole_e_Å": 0.23, "positions_Å": "Mg14 6.40 6.47 11.41; Mg15 13.34 -0.01 13.90; Mg17 9.42 4.27 11.63; Mg23 6.79 4.21 13.86; Cl46 9.98 1.95 11.47; Cl56 6.86 4.01 11.48; Cl57 12.39 2.07 14.11; Cl63 9.07 4.16 14.10"}, {"state": "Mg(CH₃COO)₂", "formula": "MgC₄H₆O₄", "bonded_neighbours_Å": {"Mg1": "O12 1.99, O2 1.99, O5 2.00, O9 2.00, C10 2.30, C3 2.30"}, "bader_charges_e": {"Mg1": 1.75, "O2": -1.33, "O5": -1.33, "O9": -1.33, "O12": -1.33}, "homo_lumo_gap_eV": {"r²SCAN+rVV10": 6.31, "HSE06-D3(BJ)": 7.53}, "positions_Å": "Mg1 7.87 9.10 9.96; O2 7.87 9.11 11.96; C3 8.40 7.95 11.89; C4 8.77 7.22 13.14; O5 8.63 7.43 10.75; H6 9.70 7.64 13.52; H7 8.01 7.38 13.90; H8 8.92 6.16 12.94; O9 8.49 10.39 8.57; C10 7.34 10.25 8.04; C11 6.98 11.01 6.80; O12 6.48 9.47 8.58; H13 6.32 11.83 7.09; H14 7.86 11.42 6.32; H15 6.42 10.37 6.12"}, {"state": "MgCl₂", "formula": "MgCl₂", "bonded_neighbours_Å": {"Mg1": "Cl3 2.17, Cl2 2.17"}, "bader_charges_e": {"Mg1": 1.7, "Cl3": -0.85}}]}, "run_times": ["r²SCAN+rVV10 relaxation in our DFT code, with the learned potential PET-MAD choosing the steps, 11 runs (69 to 84 atoms): 32 to 216 s each on 16 vCPUs (AMD EPYC, Intel Xeon).", "r²SCAN+rVV10 single point in our DFT code, with a search for lower electronic states, 11 runs (69 to 84 atoms): 41 to 178 s each on 16 vCPUs (AMD EPYC, AMD EPYC 9755, Intel Xeon).", "search for low forms with the learned potential PET-MAD and D3(BJ), 7 runs (69 to 84 atoms): 631 to 1,545 s each on 16 vCPUs (AMD EPYC, Intel Xeon).", "search for low forms with the learned potential PET-MAD and D3(BJ) (72 atoms): 711 s on 32 vCPUs (AMD EPYC).", "rev-vdW-DF2 single point in our DFT code, with a search for lower electronic states, 5 runs (69 to 84 atoms): 30 to 130 s each on 16 vCPUs (AMD EPYC, Intel Xeon, Intel Xeon 6975P-C).", "RPBE single point in our DFT code, with a search for lower electronic states, 5 runs (69 to 84 atoms): 20 to 64 s each on 16 vCPUs (AMD EPYC, Intel Xeon, Intel Xeon 6975P-C).", "HSE06-D3(BJ) single point in our DFT code, with a search for lower electronic states, 3 runs (69 to 72 atoms): 12 to 16 s each on one H200.", "ωB97M-V single point in our DFT code, with a search for lower electronic states, 3 runs (69 to 72 atoms): 26 to 29 s each on one H200.", "HSE06-D3(BJ) single point in our DFT code, with a search for lower electronic states, 2 runs (78 to 84 atoms): 14 to 15 s each on one H100.", "ωB97M-V single point in our DFT code, with a search for lower electronic states, 2 runs (78 to 84 atoms): 35 to 38 s each on one H100.", "search for a molecule's low forms with the learned potential OrbMol-v2, 4 runs (2 to 15 atoms): 8 to 59 s each on 8 vCPUs (AMD EPYC, Intel Xeon).", "r²SCAN+rVV10 relaxation of a molecule in our DFT code, with the learned potential OrbMol-v2 choosing the steps, 4 runs (2 to 15 atoms): 13 to 29 s each on 16 vCPUs (AMD EPYC).", "r²SCAN+rVV10 single point of a molecule in our DFT code, with a search for lower electronic states, 4 runs (2 to 15 atoms): 36 to 61 s each on 8 vCPUs (AMD EPYC).", "rev-vdW-DF2 single point of a molecule in our DFT code, with a search for lower electronic states, 4 runs (2 to 15 atoms): 21 to 36 s each on 8 vCPUs (AMD EPYC).", "RPBE single point of a molecule in our DFT code, with a search for lower electronic states, 4 runs (2 to 15 atoms): 9 to 21 s each on 8 vCPUs (AMD EPYC).", "HSE06-D3(BJ) single point of a molecule in our DFT code, with a search for lower electronic states, 3 runs (2 to 8 atoms): 17 to 28 s each on 8 vCPUs (AMD EPYC).", "ωB97M-V single point of a molecule in our DFT code, with a search for lower electronic states, 3 runs (2 to 8 atoms): 52 to 117 s each on 8 vCPUs (AMD EPYC).", "HSE06-D3(BJ) single point of a molecule in our DFT code, with a search for lower electronic states (15 atoms): 15 s on one H200.", "ωB97M-V single point of a molecule in our DFT code, with a search for lower electronic states (15 atoms): 24 s on one H200.", "r²SCAN+rVV10 single point of the bulk crystal in our DFT code, with a search for lower electronic states (3 atoms): 4 s on 16 vCPUs (AMD EPYC).", "rev-vdW-DF2 single point of the bulk crystal in our DFT code, with a search for lower electronic states (3 atoms): 4 s on 16 vCPUs (AMD EPYC).", "RPBE single point of the bulk crystal in our DFT code, with a search for lower electronic states (3 atoms): 4 s on 16 vCPUs (AMD EPYC).", "HSE06-D3(BJ) single point of the bulk crystal in our DFT code, with a search for lower electronic states (3 atoms): 69 s on 16 vCPUs (AMD EPYC).", "ωB97M-V single point of the bulk crystal in our DFT code, with a search for lower electronic states (3 atoms): 16 s on one H200."]}